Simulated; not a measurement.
{"molecule": "TaFCl3", "what": "How trichlorofluorotantalum ionises, takes up an electron and breaks into ions, in the gas", "formula": "Cl3FTa", "about": "Each species is calculated as one molecule in vacuum, in its lowest form found. Molecules are chosen to fill series, and some have never been made.", "series": ["The ions of MFCl3, in the gas", "The ions of TaCl3X, in the gas", "The ions of TaFₙCl3, in the gas", "The ions of TaF₄₋ₙClₙ, in the gas", "The ions of TaFClₙ, in the gas", "Ions by the loss of F from MFCl3, in the gas", "Ions by the loss of X from TaCl3X, in the gas", "Ions by the loss of F from TaF₄₋ₙClₙ, in the gas", "Ions by the loss of F from TaFClₙ, in the gas", "Ions by the loss of Cl from MFCl3, in the gas", "Ions by the loss of Cl from TaCl3X, in the gas", "Ions by the loss of Cl from TaFₙCl3, in the gas", "Ions by the loss of Cl from TaF₄₋ₙClₙ, in the gas", "Ions by the loss of Cl from TaFClₙ, in the gas"], "method": {"program": "PySCF 2.15.1, with density fitting. Our own code converges most of its orbitals, by direct minimisation, moves the atoms, and does some of its sums in a faster order.", "structures": "Relaxed in ωB97X-D3(BJ) and def2-TZVP (def2-SVP on C and H past 12 atoms), with core potentials beyond Kr, and with diffuse s and p functions for an anion. Differences of its forces gave the harmonic vibrations. Hirshfeld's charges and spins rest on spherical, spin-restricted Hartree–Fock atoms in their ground configurations, with fractional fillings.", "search": "A neutral's shapes, conformers and spins were searched with the learned potential OrbMol-v2, and then with DFT. Each ion was relaxed in its likely spins, first in def2-SVP, from the neutral's structure, from forms that the potential proposed and, with up to 8 atoms, from stretched and bent ones. It's the lowest form that any start reached, even if its bonds changed. Other isomers weren't searched for, and may lie lower.", "energies": "Differences of single points on those structures, with all electrons and scalar relativity (X2C), in x2c-TZVPPall with diffuse s, p and d functions (on H, x2c-TZVPall with a diffuse s). Each electronic state is the lowest found in ωB97X-D3(BJ), and the other methods start from it. Open shells are unrestricted, and so is a singlet where that was found to lower it. The main method is ωB97M-V, whose VV10 term is added after convergence, and B2GP-PLYP is a double hybrid. Each species has the spin that is lowest in ωB97M-V, unless all three other functionals put another lower. PBE0, and r²SCAN more so, tend to spread a hole or an extra electron too widely, which makes such ions too stable. An anion counts only if it holds its electron, in ωB97M-V and at its own structure, since the energy of one that doesn't depends on the basis.", "CCSD(T)": "On BHandHLYP's determinant of the same state, in x2c-QZVPPall with diffuse s to f functions (on H, x2c-TZVPPall with diffuse s and p). The empty orbitals are cut to the natural ones with fillings over about 10⁻⁴, and MP2 adds the rest. The valence is correlated, with the outer core of groups 1 to 12 and the filled d shell of groups 13 and 14. It isn't extrapolated to a complete basis.", "shared_terms": "Every method's value includes the same spin–orbit shift, from two-component X2C with Boettger's screening, in a split-valence basis, with 30% exact and 70% non-collinear Slater exchange, whose spin part is scaled where a transition metal's spin would otherwise change. In tests that scaling itself lowered a state by up to 0.14 eV (2% of an ionisation energy), and which states had it isn't recorded. The shift can also miss much of a degenerate level's lowering, which matters most in small radicals of heavy metals. Adiabatic values and thresholds are for 0 K, with the same unscaled zero-point energies. Vertical ones have none. An affinity is positive where the anion lies below the neutral.", "neutrals_whose_search_was_refined_in_PBE0-D3(BJ)_in_dft": ["TaFCl3", "TaCl3"]}, "checks_against_measurements": ["On 24 measured vertical ionisation energies of transition metals' compounds (d⁰ and d¹⁰ halides and oxides, metallocenes and two carbonyls), ωB97M-V is off by a mean of 0.22 eV (2.3%), which passes the limit of 5% that was set beforehand, as do its trends. It had no case like this one, so this counts as unchecked.", "On 23 measured adiabatic ionisation energies of transition metals' compounds (small oxides, carbonyls, Cp compounds and three monofluorides), ωB97M-V is off by a mean of 0.22 eV (2.9%), which passes the limit of 5% that was set beforehand, as do its trends. It had no case like this one, so this counts as unchecked.", "On 36 measured adiabatic electron affinities of transition metals' compounds (mostly oxides and carbonyls, with only two halides), ωB97M-V is off by a mean of 0.20 eV (9.8%), which passes the limit of 12% that was set beforehand, as do its trends. It had no case like this one, so this counts as unchecked.", "On 14 measured vertical detachment energies (two thirds of them of metal halides' closed-shell anions), ωB97M-V is off by a mean of 0.13 eV (2.7%), but that is too few to judge. It gave no value for 1 more. Its mean signed error is -2.0%, and its largest is 0.22 eV. Its differences between related molecules are 17% off, and 5 of the 5 that are clearly not zero have the right sign. The other methods' mean errors are PBE0-D3(BJ) 11.1% on 14, r²SCAN-D4 15.0% on 14, B2GP-PLYP-D3(BJ) 5.4% on 14, CCSD(T) 1.2% on 14.", "On 16 measured thresholds of dissociative ionisation (of halomethanes, three hydrides and three carbonyls), ωB97M-V is off by a mean of 0.25 eV (2.1%), which passes the limit of 3% that was set beforehand, as do its trends. It had no case like this one, so this counts as unchecked.", "Vertical affinities and the other thresholds have no check of their own."], "check_of_the_search": "120 of these molecules, of up to 25 atoms, were drawn at random and calculated again from other starts, with twice the search. Of 63 main-group ones, 59 kept their ionisation energies and adiabatic affinity within 0.05 eV (about 0.5% of an ionisation energy), and in 1 a value changed by over 0.2 eV or only one search found the ion. Of 57 with a transition metal, 54 kept their ionisation energies and adiabatic affinity within 0.05 eV (about 0.5% of an ionisation energy), and in none a value changed by over 0.2 eV or only one search found the ion.", "check_in_a_second_code": "Psi4 1.11 repeated ωB97M-V's single points for 56 small molecules drawn at random, from its own first guess and with no search for the electronic state. Of 99 adiabatic ionisation energies and affinities, 88 agree within 0.02 eV (about 0.2% of an ionisation energy, or 1% of an affinity), and 9 differ by over 0.1 eV. In 8 of those Psi4's total energies are the higher, as they would be if it stopped in a higher state. The median difference is 0.3 meV. ", "doubts": ["Some of these results are doubtful; see the notes after them."], "ionisation": {"vertical_ionisation_energy": {"eV": {"ωB97M-V": 8.02, "PBE0-D3(BJ)": 7.91, "r²SCAN-D4": 7.77, "B2GP-PLYP-D3(BJ)": 7.76, "CCSD(T)": 7.83}, "agreement": "They agree on its sign, and span 0.26 eV (3% of ωB97M-V's).", "of_which_eV": {"spin–orbit": 0.04}}, "adiabatic_ionisation_energy": {"eV": {"ωB97M-V": 7.33, "PBE0-D3(BJ)": 7.22, "r²SCAN-D4": 7.11, "B2GP-PLYP-D3(BJ)": 7.14, "CCSD(T)": 7.22}, "agreement": "They agree on its sign, and span 0.22 eV (3% of ωB97M-V's).", "of_which_eV": {"zero-point": 0.03, "spin–orbit": 0.01}}, "the_ion's_relaxation_from_the_neutral's_structure_in_ωB97M-V_eV": -0.69, "the_orbital_that_is_emptied_in_ωB97M-V": {"percent_on": {"Ta 5d": 65, "Cl 3p": 20, "Ta 6s": 6, "beyond the free atoms' filled and partly filled shells": 6}, "rms_radius_Å": 1.6, "without_that_electron_it_is_a": "singlet"}}, "attachment": {"vertical_electron_affinity": {"eV": {"ωB97M-V": 1.28, "PBE0-D3(BJ)": 1.24, "r²SCAN-D4": 1.13, "B2GP-PLYP-D3(BJ)": 1.13, "CCSD(T)": 1.18}, "agreement": "They agree on its sign, and span 0.15 eV (12% of ωB97M-V's).", "of_which_eV": {"spin–orbit": 0.03}}, "adiabatic_electron_affinity": {"eV": {"ωB97M-V": 1.99, "PBE0-D3(BJ)": 1.75, "r²SCAN-D4": 1.76, "B2GP-PLYP-D3(BJ)": 1.85, "CCSD(T)": 2.05}, "agreement": "They agree on its sign, and span 0.30 eV (15% of ωB97M-V's).", "of_which_eV": {"zero-point": 0.02, "spin–orbit": 0.05}}, "anion's_vertical_detachment_energy": {"eV": {"ωB97M-V": 2.93, "PBE0-D3(BJ)": 2.7, "r²SCAN-D4": 2.63, "B2GP-PLYP-D3(BJ)": 2.74, "CCSD(T)": 2.9}, "agreement": "They agree on its sign, and span 0.30 eV (10% of ωB97M-V's).", "of_which_eV": {"spin–orbit": 0.1}}, "the_ion's_relaxation_from_the_neutral's_structure_in_ωB97M-V_eV": -0.67, "the_extra_electron's_orbital_in_the_relaxed_anion_in_ωB97M-V": {"percent_on": {"Ta 5d": 71, "Ta 6s": 28}, "rms_radius_Å": 1.6, "note": "One of the two states is a broken-symmetry singlet, which can make this orbital too local.", "without_that_electron_it_is_a": "doublet"}}, "breaking": {"a_threshold_is": "The least energy that an electron has to bring, for two parts at rest in their lowest forms. An ion can appear later than that, since no barrier or rate of breaking is calculated, and attachment happens only at the molecule's resonances, which aren't calculated either. A negative threshold means that the step gives out energy. To break a bond into neutrals or an ion pair, an electron usually has to excite the molecule first, which can take several eV more than the energy given. Only the breaks that are listed were calculated, and another, such as one within a ligand or the loss of H2 or HX, may need less.", "breaks": [{"parts": [{"species": "TaCl3", "name": "tantalum trichloride", "spins": {"TaCl3": "singlet", "TaCl3⁺": "doublet", "TaCl3⁻": "quartet"}, "in_ωB97M-V_eV": {"adiabatic ionisation energy": 7.69, "adiabatic electron affinity": 1.27}}, {"species": "F", "name": "fluorine atom", "spins": {"F": "doublet", "F⁺": "triplet", "F⁻": "singlet"}, "in_ωB97M-V_eV": {"adiabatic ionisation energy": 17.43, "adiabatic electron affinity": 3.34}}], "thresholds": [{"bond dissociation energy at 0 K": "TaFCl3 → TaCl3 + F", "eV": {"ωB97M-V": 5.8, "PBE0-D3(BJ)": 5.82, "r²SCAN-D4": 5.96, "B2GP-PLYP-D3(BJ)": 5.86, "CCSD(T)": 5.8}, "agreement": "They agree on its sign, and span 0.16 eV (3% of ωB97M-V's).", "of_which_eV": {"zero-point": -0.07, "spin–orbit": -0.13}}, {"dissociative ionisation": "e⁻ + TaFCl3 → TaCl3⁺ + F + 2 e⁻", "eV": {"ωB97M-V": 13.49, "PBE0-D3(BJ)": 13.33, "r²SCAN-D4": 13.45, "B2GP-PLYP-D3(BJ)": 13.36, "CCSD(T)": 13.39}, "agreement": "They agree on its sign, and span 0.16 eV (1% of ωB97M-V's).", "of_which_eV": {"zero-point": -0.05, "spin–orbit": 0.03}, "dissociation_energy_of_TaFCl3⁺_into_these_in_ωB97M-V_eV": 6.16}, {"dissociative ionisation": "e⁻ + TaFCl3 → TaCl3 + F⁺ + 2 e⁻", "eV": {"ωB97M-V": 23.23, "PBE0-D3(BJ)": 23.25, "r²SCAN-D4": 23.49, "B2GP-PLYP-D3(BJ)": 23.23, "CCSD(T)": 23.12}, "agreement": "They agree on its sign, and span 0.37 eV (2% of ωB97M-V's).", "of_which_eV": {"zero-point": -0.07, "spin–orbit": -0.13}, "dissociation_energy_of_TaFCl3⁺_into_these_in_ωB97M-V_eV": 15.9}, {"dissociative attachment": "e⁻ + TaFCl3 → TaCl3⁻ + F", "eV": {"ωB97M-V": 4.53, "PBE0-D3(BJ)": 4.4, "r²SCAN-D4": 4.68, "B2GP-PLYP-D3(BJ)": 4.62, "CCSD(T)": 4.5}, "agreement": "They agree on its sign, and span 0.28 eV (6% of ωB97M-V's).", "of_which_eV": {"zero-point": -0.08, "spin–orbit": 0.04}, "dissociation_energy_of_TaFCl3⁻_into_these_in_ωB97M-V_eV": 6.51}, {"dissociative attachment": "e⁻ + TaFCl3 → TaCl3 + F⁻", "eV": {"ωB97M-V": 2.46, "PBE0-D3(BJ)": 2.6, "r²SCAN-D4": 2.68, "B2GP-PLYP-D3(BJ)": 2.51, "CCSD(T)": 2.46}, "agreement": "They agree on its sign, and span 0.22 eV (9% of ωB97M-V's).", "of_which_eV": {"zero-point": -0.07, "spin–orbit": -0.13}, "dissociation_energy_of_TaFCl3⁻_into_these_in_ωB97M-V_eV": 4.45}, {"ion pair": "e⁻ + TaFCl3 → TaCl3⁺ + F⁻ + e⁻", "eV": {"ωB97M-V": 10.15, "PBE0-D3(BJ)": 10.12, "r²SCAN-D4": 10.16, "B2GP-PLYP-D3(BJ)": 10.01, "CCSD(T)": 10.05}, "agreement": "They agree on its sign, and span 0.15 eV (1% of ωB97M-V's).", "of_which_eV": {"zero-point": -0.05, "spin–orbit": 0.03}}]}, {"parts": [{"species": "TaFCl2", "name": "dichlorofluorotantalum", "spins": {"TaFCl2": "singlet", "TaFCl2⁺": "doublet", "TaFCl2⁻": "doublet"}, "in_ωB97M-V_eV": {"adiabatic ionisation energy": 7.87, "adiabatic electron affinity": 1.13}}, {"species": "Cl", "name": "chlorine atom", "spins": {"Cl": "doublet", "Cl⁺": "triplet", "Cl⁻": "singlet"}, "in_ωB97M-V_eV": {"adiabatic ionisation energy": 12.99, "adiabatic electron affinity": 3.59}}], "thresholds": [{"bond dissociation energy at 0 K": "TaFCl3 → TaFCl2 + Cl", "eV": {"ωB97M-V": 4.2, "PBE0-D3(BJ)": 4.33, "r²SCAN-D4": 4.39, "B2GP-PLYP-D3(BJ)": 4.31, "CCSD(T)": 4.18}, "agreement": "They agree on its sign, and span 0.21 eV (5% of ωB97M-V's).", "of_which_eV": {"zero-point": -0.04, "spin–orbit": -0.15}}, {"dissociative ionisation": "e⁻ + TaFCl3 → TaFCl2⁺ + Cl + 2 e⁻", "eV": {"ωB97M-V": 12.07, "PBE0-D3(BJ)": 12.03, "r²SCAN-D4": 12.05, "B2GP-PLYP-D3(BJ)": 12.0, "CCSD(T)": 11.96}, "agreement": "They agree on its sign, and span 0.11 eV (1% of ωB97M-V's).", "of_which_eV": {"zero-point": -0.03, "spin–orbit": -0.03}, "dissociation_energy_of_TaFCl3⁺_into_these_in_ωB97M-V_eV": 4.74}, {"dissociative ionisation": "e⁻ + TaFCl3 → TaFCl2 + Cl⁺ + 2 e⁻", "eV": {"ωB97M-V": 17.18, "PBE0-D3(BJ)": 17.3, "r²SCAN-D4": 17.42, "B2GP-PLYP-D3(BJ)": 17.19, "CCSD(T)": 17.08}, "agreement": "They agree on its sign, and span 0.34 eV (2% of ωB97M-V's).", "of_which_eV": {"zero-point": -0.04, "spin–orbit": -0.12}, "dissociation_energy_of_TaFCl3⁺_into_these_in_ωB97M-V_eV": 9.85}, {"dissociative attachment": "e⁻ + TaFCl3 → TaFCl2⁻ + Cl", "eV": {"ωB97M-V": 3.06, "PBE0-D3(BJ)": 3.2, "r²SCAN-D4": 3.33, "B2GP-PLYP-D3(BJ)": 3.1, "CCSD(T)": 2.92}, "agreement": "They agree on its sign, and span 0.41 eV (13% of ωB97M-V's).", "of_which_eV": {"zero-point": -0.06, "spin–orbit": -0.07}, "dissociation_energy_of_TaFCl3⁻_into_these_in_ωB97M-V_eV": 5.05}, {"dissociative attachment": "e⁻ + TaFCl3 → TaFCl2 + Cl⁻", "eV": {"ωB97M-V": 0.61, "PBE0-D3(BJ)": 0.81, "r²SCAN-D4": 0.82, "B2GP-PLYP-D3(BJ)": 0.8, "CCSD(T)": 0.65}, "agreement": "They agree on its sign, and span 0.21 eV (34% of ωB97M-V's).", "of_which_eV": {"zero-point": -0.04, "spin–orbit": -0.11}, "dissociation_energy_of_TaFCl3⁻_into_these_in_ωB97M-V_eV": 2.6}, {"ion pair": "e⁻ + TaFCl3 → TaFCl2⁺ + Cl⁻ + e⁻", "eV": {"ωB97M-V": 8.48, "PBE0-D3(BJ)": 8.51, "r²SCAN-D4": 8.48, "B2GP-PLYP-D3(BJ)": 8.49, "CCSD(T)": 8.44}, "agreement": "They agree on its sign, and span 0.07 eV (1% of ωB97M-V's).", "of_which_eV": {"zero-point": -0.03, "spin–orbit": 0.01}}]}], "notes": ["In ωB97M-V the lowest dissociative ionisation here is e⁻ + TaFCl3 → TaFCl2⁺ + Cl + 2 e⁻, at 12.07 eV. It's the lowest in the other methods too.", "In ωB97M-V the lowest dissociative attachment here is e⁻ + TaFCl3 → TaFCl2 + Cl⁻, at 0.61 eV. It's the lowest in the other methods too."]}, "structures": [{"species": "TaFCl3", "spin": "doublet", "⟨S²⟩_in_ωB97M-V": 0.75, "in_ωB97X-D3(BJ)": {"parts": [{"part": "Ta", "count": 1, "Hirshfeld_charge_e": 0.64, "Hirshfeld_spin": 0.8}, {"part": "F", "count": 1, "distances_Å": {"Ta–F": 1.863}, "Hirshfeld_charge_e": -0.21, "Hirshfeld_spin": 0.03}, {"part": "Cl", "count": 3, "distances_Å": {"Ta–Cl": 2.28}, "Hirshfeld_charge_e": -0.14, "Hirshfeld_spin": 0.06}], "angles_degrees": {"Cl–Ta–Cl": [102, 124], "Cl–Ta–F": [101, 129]}, "zero_point_energy_eV": 0.155, "harmonic_wavenumbers_cm⁻¹": "75 109 112 136 165 402 410 413 679", "atoms_Å": "Ta 0.000 0.000 0.000; F -0.520 1.460 -1.034; Cl -0.949 0.523 2.006; Cl 2.094 -0.665 0.619; Cl -0.682 -1.733 -1.315"}}, {"species": "TaFCl3⁺", "spin": "singlet", "starts_relaxed": {"by the learned potential": 26, "by DFT": 9}, "in_ωB97X-D3(BJ)": {"parts": [{"part": "Ta", "count": 1, "Hirshfeld_charge_e": 0.9}, {"part": "F", "count": 1, "distances_Å": {"Ta–F": 1.811}, "Hirshfeld_charge_e": -0.11}, {"part": "Cl", "count": 3, "distances_Å": {"Ta–Cl": 2.201}, "Hirshfeld_charge_e": 0.07}], "angles_degrees": {"Cl–Ta–Cl": [109], "Cl–Ta–F": [109, 110]}, "zero_point_energy_eV": 0.182, "harmonic_wavenumbers_cm⁻¹": "122 127 127 166 172 476 488 488 772", "atoms_Å": "Ta 0.000 0.000 0.000; F 0.706 -0.251 -1.649; Cl 0.372 -1.779 1.242; Cl 0.931 1.758 0.941; Cl -2.169 0.328 -0.173"}}, {"species": "TaFCl3⁻", "spin": "singlet", "⟨S²⟩_in_ωB97M-V": 0.18, "spins_relaxed": ["singlet", "triplet"], "electronic_energies_of_other_low_spins_over_this_one_eV": {"triplet": {"ωB97M-V": 0.27, "PBE0-D3(BJ)": 0.14, "r²SCAN-D4": 0.26, "B2GP-PLYP-D3(BJ)": 0.28}}, "starts_relaxed": {"by the learned potential": 44, "by DFT": 19}, "in_ωB97X-D3(BJ)": {"parts": [{"part": "Ta", "count": 1, "Hirshfeld_charge_e": 0.19, "Hirshfeld_spin": 0.0}, {"part": "F", "count": 1, "distances_Å": {"Ta–F": 1.895}, "Hirshfeld_charge_e": -0.27, "Hirshfeld_spin": 0.0}, {"part": "Cl", "count": 3, "distances_Å": {"Ta–Cl": 2.363}, "Hirshfeld_charge_e": -0.31, "Hirshfeld_spin": 0.0}], "angles_degrees": {"Cl–Ta–Cl": [91, 178], "Cl–Ta–F": [89, 179]}, "zero_point_energy_eV": 0.136, "harmonic_wavenumbers_cm⁻¹": "32 106 125 136 211 304 334 339 614", "atoms_Å": "Ta 0.000 0.000 0.000; F -1.582 0.796 -0.676; Cl -0.460 0.941 2.118; Cl 1.959 -1.024 0.852; Cl 0.440 -0.887 -2.146"}}], "notes_on_the_results": {"doubts": ["In ωB97M-V, TaFCl3⁻ is a mixture of spins (⟨S²⟩ is 0.18, against 0.00 for a pure singlet), and no energy is corrected for that.", "The methods disagree on the spin of TaCl3: the triplet is lower in PBE0-D3(BJ), by up to 0.03 eV. The relaxed TaCl3 is taken as the singlet in every method.", "In ωB97M-V, TaCl3 is a mixture of spins (⟨S²⟩ is 0.43, against 0.00 for a pure singlet), and no energy is corrected for that.", "The doublet of TaCl3⁻ lies too close to its quartet to be sure of its spin.", "The triplet of TaFCl2 lies too close to its singlet to be sure of its spin.", "In ωB97M-V, TaFCl2 is a mixture of spins (⟨S²⟩ is 0.29, against 0.00 for a pure singlet), and no energy is corrected for that."]}, "run_times": ["ωB97X-D3(BJ) relaxations of a neutral species, with its vibrations, and its single points in four functionals and with spin–orbit coupling, and its ions at that structure, its Hartree–Fock orbitals and its dipole in small fields, in PySCF (5 atoms): 616 s on 8 vCPUs (AMD EPYC).", "CCSD(T) in a quadruple-zeta basis, in PySCF, 18 runs (4 to 5 atoms): 286 to 2,189 s each on 16 vCPUs (AMD EPYC, Intel Xeon).", "search over the ions' shapes, conformers and spins, with the learned potential OrbMol-v2, 3 runs (4 to 5 atoms): 18 to 25 s each on 4 vCPUs (AMD EPYC).", "ωB97X-D3(BJ) relaxations of a cation, with its vibrations, and its single points in four functionals and with spin–orbit coupling, in PySCF (5 atoms): 381 s on 8 vCPUs (AMD EPYC).", "ωB97X-D3(BJ) relaxations of an anion, with its vibrations, and its single points in four functionals and with spin–orbit coupling, in PySCF (5 atoms): 1,667 s on 8 vCPUs (AMD EPYC).", "ωB97X-D3(BJ) relaxations of a neutral species, with its vibrations, and its single points in four functionals and with spin–orbit coupling, and its ions at that structure, its Hartree–Fock orbitals and its dipole in small fields, in PySCF, 4 runs (1 to 4 atoms): 14 to 1,350 s each on 4 vCPUs (AMD EPYC).", "ωB97X-D3(BJ) relaxations of a cation, with its vibrations, and its single points in four functionals and with spin–orbit coupling, in PySCF, 4 runs (1 to 4 atoms): 10 to 685 s each on 4 vCPUs (AMD EPYC, Intel Xeon).", "ωB97X-D3(BJ) relaxations of an anion, with its vibrations, and its single points in four functionals and with spin–orbit coupling, in PySCF, 4 runs (1 to 4 atoms): 13 to 2,117 s each on 4 vCPUs (AMD EPYC, Intel Xeon).", "CCSD(T) in a quadruple-zeta basis, in PySCF, 6 runs (1 atoms): 6 to 10 s each on 4 vCPUs (AMD EPYC).", "search over shapes, conformers and spins, with the learned potential OrbMol-v2 (4 atoms): 14 s on 4 vCPUs (AMD EPYC).", "a repeat of two charges' ωB97M-V single points, for the orbital between them, in PySCF (5 atoms): 38 s on 8 vCPUs (AMD EPYC)."]}